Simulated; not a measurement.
{"what": "The passage of one In atom through graphene with a six-atom hole (one ring) whose 6 rim atoms are replaced by N.", "series": ["Metals through graphene with a six-atom hole (one ring) whose 6 rim atoms are replaced by N (the metal changes)", "In through openings in graphene (the opening changes)"], "method": "Plane-wave PAW DFT in our DFT code, with a smooth cutoff about 510 eV, Gaussian smearing of 0.05 eV, a dipole correction and a search for lower electronic states at each minimum and top. Structures, and every value that names no other method, are from r²SCAN+rVV10 on a shifted 2×2 k-mesh, at its own lattice constant. The values of HSE06+rVV10, rev-vdW-DF2, RPBE are single points at those structures, and not their own minima or saddles. HSE06's rVV10 has our DFT code's own fitted damping. RPBE has no dispersion. Each value under energies includes the change that r²SCAN+rVV10 gave on a shifted 4×4 k-mesh. The periodic cell is neutral, with one guest, and the sheet free-standing, with no substrate, metal film or field. Energies are static, with no zero-point or thermal terms, and with collinear spin and no spin–orbit coupling.", "search": "The learned potential PET-MAD-S 1.6 proposed the structures: it dropped the atom on up to ten spots of each face (or of one, where they're alike) and put it at 16 random places in the sheet, all within 3.4 Å of the defect's middle. The minima and tops given here were then relaxed in r²SCAN+rVV10, with every atom free and the cell fixed, the tops by a climbing elastic band. The atom was also dropped into the widest channel in r²SCAN+rVV10 itself. The path is the lowest over all those hops, which may be joined through copies by symmetry. Hops that looked far lower than the highest weren't climbed. No path was tried on which the atom stays behind in place of one of the sheet's, so a lower route may exist.", "lab_check": "The barriers are unchecked, as we found no measured one for a metal's passage through a known opening. Against related measurements, mostly on supported sheets or bulk crystals, r²SCAN+rVV10 missed two of our marks. Taking a top under the free atom's energy plus 0.3 eV as passable, it gave 4 of 5 reported outcomes (3 of them inferred with DFT's help), but not the only one that was blocked, Au at bilayer silica. For K on graphene it gave a binding 46% (0.46 eV) stronger, and a height just over 7% lower, than those on graphite, against marks of 25% and 7%. It met our marks on 6 bond lengths in graphene's holes (1.2% off on average; 4 are EXAFS fits of N-doped carbon powders) and on adatoms' sites and magnetism (5 of 6 right, but not Co's site).", "known_errors": "The search can miss a lower path or minimum. A second one, with other random starts and twice the effort, moved 5 of 58 random cases' barriers by over 0.1 eV: one down by 0.4 eV (53%), and four up by 8 to 14%. Another learned potential led DFT to a barrier over 0.1 eV lower in 2 of 27 (by 4 to 5%), and to such a deeper minimum in 1 of 28 (by 7% of its binding). Cells about twice as large moved 10 barriers by 0.05 eV on average (1.5% of their mean, but 45% of the smallest), and their binding energies by up to 7%, though the cases that depend most on the k-mesh weren't among them. In 4 cases VASP, on the same structures, differed by up to 0.02 eV in the barrier (at most 8%) and up to 0.13 eV in the binding energy (29% of that one).", "definitions": "A minimum counts if the guest has pulled none of the sheet's atoms from its place and lies within 4.2 Å of the defect's axis, or else only where no other was found. A landing is the lowest such one that an atom dropped from that side relaxed into, which can lie within the sheet, or at which the proposed paths stopped at over 0.5 Å from the middle on that side, if the way from there has the same top. A barrier is the path's top over that landing, so it leaves out the energy to get away again afterwards. The binding energy is the free atom's and the empty sheet's, less that of the deepest minimum that counts, which needn't lie on the path. A height is over the sheet's middle plane, as that lies about the atom. The solid metal is tetragonal In.", "empty_sheet": {"cell": "C60N6", "unstrained_lattice_constant_A": 2.455, "faces_are_alike": true, "widest_straight_channel_radius_to_the_nuclei_A": 2.84, "buckling_A": 0.01, "cell_moment_muB": {"r²SCAN+rVV10": 0.0, "HSE06+rVV10": 0.0, "rev-vdW-DF2": 0.0, "RPBE": 0.0}, "work_function_of_the_upper_face_eV": 4.77, "about": "This is the lowest form that was found from starts near the plain cut. One whose atoms have hopped to other sites could be lower.", "largest_move_as_the_opening_relaxed_A": 0.07}, "free_atom_moment_muB": {"r²SCAN+rVV10": 1.0, "HSE06+rVV10": 1.0, "rev-vdW-DF2": 1.0, "RPBE": 1.0}, "outcome": "In r²SCAN+rVV10 the opening holds the atom 3.0 eV more tightly than the perfect sheet does, so getting away costs more than passing.", "energies": {"barrier_from_above_eV": {"r²SCAN+rVV10": 0.31, "HSE06+rVV10": 0.23, "rev-vdW-DF2": 0.3, "RPBE": 0.39}, "binding_energy_eV": {"r²SCAN+rVV10": 3.96, "HSE06+rVV10": 3.82, "rev-vdW-DF2": 3.91, "RPBE": 3.25}, "top_over_the_free_atom_eV": {"r²SCAN+rVV10": -3.65, "HSE06+rVV10": -3.58, "rev-vdW-DF2": -3.61, "RPBE": -2.85}, "deepest_minimum_over_the_solid_metal_eV": {"r²SCAN+rVV10": -1.32}, "top_over_the_solid_metal_eV": {"r²SCAN+rVV10": -1.01}, "deepest_minimum_over_an_adatom_on_the_perfect_sheet_eV": {"r²SCAN+rVV10": -3.02, "HSE06+rVV10": -2.88, "rev-vdW-DF2": -2.97, "RPBE": -2.88}, "top_over_an_adatom_on_the_perfect_sheet_eV": {"r²SCAN+rVV10": -2.71, "HSE06+rVV10": -2.64, "rev-vdW-DF2": -2.67, "RPBE": -2.49}}, "agreement": {"barrier_from_above": "The 4 functionals span 0.16 eV (52% of r²SCAN+rVV10's value), and agree on the sign.", "binding_energy": "The 4 functionals span 0.71 eV (18% of r²SCAN+rVV10's value), and agree on the sign.", "top_over_the_free_atom": "The 4 functionals span 0.80 eV (22% of r²SCAN+rVV10's value), and agree on the sign."}, "rates": {"about": "log₁₀ of the passages a second of an atom at the upper landing, by Arrhenius's law with an assumed, and not calculated, attempt frequency of 10¹³ per second. It leaves out getting away on the far side, and the atom's leaving by easier ways.", "at_100_C": {"r²SCAN+rVV10": 8.8, "HSE06+rVV10": 9.9, "rev-vdW-DF2": 8.9, "RPBE": 7.7, "spread_in_decades": 2.2}, "at_400_C": {"r²SCAN+rVV10": 10.7, "HSE06+rVV10": 11.3, "rev-vdW-DF2": 10.8, "RPBE": 10.1, "spread_in_decades": 1.2}}, "landing_from_above": {"height_A": 0.79, "nearest_neighbours_A": {"N": [2.87, 2.87, 2.94, 2.94, 3.01, 3.01]}, "guest_hirshfeld_moment_muB": 0.0, "guest_bader_charge_e": 0.82, "largest_move_of_a_sheet_atom_A": 0.04, "cell_moment_muB": {"r²SCAN+rVV10": 0.0, "HSE06+rVV10": 0.0, "rev-vdW-DF2": 0.0, "RPBE": 0.0}, "work_function_of_the_upper_face_eV": 3.99}, "top_of_the_path": {"height_A": -0.0, "nearest_neighbours_A": {"N": [2.84, 2.85, 2.85, 2.85, 2.85, 2.85]}, "guest_hirshfeld_moment_muB": 0.0, "guest_bader_charge_e": 0.81, "largest_move_of_a_sheet_atom_A": 0.01, "cell_moment_muB": {"r²SCAN+rVV10": 0.0, "HSE06+rVV10": 0.0, "rev-vdW-DF2": 0.0, "RPBE": 0.0}, "work_function_of_the_upper_face_eV": 3.96, "energy_of_bending_the_sheet_alone_eV": 0.04}, "path": {"about": "From above to below, in r²SCAN+rVV10, without the finer mesh. Energies count from the landing from above, and the images' include the smearing's entropy.", "steps": [{"minimum_eV": 0.0, "height_A": 0.79, "nearest_neighbours_A": {"N": [2.87, 2.87, 2.94, 2.94, 3.01, 3.01]}}, {"hop": "climbed", "top_eV": 0.32, "images_height_A": [0.79, 0.55, -0.0, -0.57, -0.79], "images_eV": [0.02, 0.05, 0.32, 0.04, 0.02], "images_cell_moment_muB": [0, 0, 0, 0, 0]}, {"minimum_eV": 0.0, "height_A": -0.79, "nearest_neighbours_A": {"N": [2.87, 2.87, 2.94, 2.94, 3.01, 3.01]}}], "crosses_this_far_from_the_axis_A": 0.0}, "structures": {"about": "Cartesian positions in Å, from r²SCAN+rVV10, of the guest and of 24 of the sheet's atoms about its way.", "cell": [[14.728, 0.0, 0.0], [-7.364, 12.755, 0.0], [0.0, 0.0, 14.0]], "empty": ["C -1.16 3.50 0.00", "N 0.00 2.84 0.00", "C 2.45 -2.76 0.00", "C 3.66 -3.53 0.00", "N 2.46 -1.42 0.00", "N 2.46 1.42 -0.01", "C 3.62 0.74 -0.01", "C 1.16 3.50 -0.01", "C 2.45 2.76 -0.01", "C 3.62 -0.74 -0.01", "C 4.89 -1.41 -0.01", "C 4.89 1.41 -0.01", "C -3.67 -3.53 0.00", "C -3.62 0.74 0.01", "C -1.22 -4.94 0.01", "C -2.45 -2.76 0.01", "C -1.16 -3.50 0.01", "C -3.62 -0.74 0.01", "N -2.46 -1.42 0.01", "N -2.46 1.42 0.00", "C -2.45 2.76 0.00", "C 1.22 -4.94 0.00", "N 0.00 -2.84 0.00", "C 1.16 -3.50 0.00"], "landing_from_above": ["In 0.04 -0.07 0.78", "C -1.17 3.50 -0.01", "N 0.00 2.83 -0.02", "C 2.45 -2.77 0.00", "C 3.66 -3.53 0.02", "N 2.45 -1.42 -0.01", "N 2.45 1.42 -0.01", "C 3.62 0.74 0.00", "C 1.17 3.50 -0.01", "C 2.44 2.76 -0.01", "C 3.62 -0.74 0.00", "C 4.88 -1.41 0.02", "C 4.89 1.41 0.00", "C -3.66 -3.53 0.00", "C -3.62 0.74 -0.01", "C -1.22 -4.93 -0.02", "C -2.45 -2.76 -0.01", "C -1.17 -3.50 -0.02", "C -3.62 -0.74 -0.01", "N -2.45 -1.42 -0.02", "N -2.45 1.42 -0.02", "C -2.45 2.77 -0.01", "C 1.22 -4.93 0.00", "N 0.00 -2.83 -0.02", "C 1.17 -3.50 -0.01"], "top_of_the_path": ["In 0.00 0.00 0.00", "C -1.17 3.51 0.00", "N 0.00 2.85 0.00", "C 2.45 -2.77 0.00", "C 3.67 -3.53 0.00", "N 2.47 -1.42 0.00", "N 2.46 1.43 0.00", "C 3.62 0.74 0.00", "C 1.17 3.51 0.00", "C 2.45 2.77 0.00", "C 3.62 -0.74 0.00", "C 4.89 -1.41 0.00", "C 4.89 1.41 0.00", "C -3.67 -3.53 0.00", "C -3.62 0.74 0.00", "C -1.23 -4.94 0.00", "C -2.45 -2.77 0.00", "C -1.17 -3.51 0.00", "C -3.62 -0.74 0.00", "N -2.46 -1.43 0.00", "N -2.47 1.42 0.00", "C -2.45 2.77 0.00", "C 1.22 -4.94 0.00", "N 0.00 -2.85 0.00", "C 1.17 -3.51 0.00"]}, "run_times": ["relaxation with r²SCAN+rVV10 in our DFT code (2 atoms): 4 s on 8 vCPUs (AMD EPYC).", "starting structures, relaxed by the learned potential PET-MAD-S 1.6 (66 atoms): 56 s on 4 vCPUs (AMD EPYC).", "r²SCAN+rVV10 relaxations in our DFT code, with searches for lower electronic states, 8 runs (66 to 67 atoms): 69 to 548 s each on 16 vCPUs (AMD EPYC).", "a search for resting places and paths, by the learned potential PET-MAD-S 1.6 (67 atoms): 125 s on 8 vCPUs (AMD EPYC).", "r²SCAN+rVV10 climbing elastic band in our DFT code, with a search for lower electronic states at its top (67 atoms): 292 s on 16 vCPUs (AMD EPYC).", "single points in our DFT code, with searches for lower electronic states, by r²SCAN+rVV10, rev-vdW-DF2, RPBE, 4 runs (1 to 67 atoms): 186 to 473 s each on 16 vCPUs (AMD EPYC).", "HSE06+rVV10 single point in our DFT code, started from r²SCAN+rVV10's, with searches for lower electronic states, 4 runs (1 to 67 atoms): 24 to 37 s each on one H200.", "single points in our DFT code, with searches for lower electronic states, by r²SCAN+rVV10 (66 atoms): 67 s on 16 vCPUs (AMD EPYC).", "r²SCAN+rVV10 relaxation of the solid metal in our DFT code (1 atoms): 18 s on 8 vCPUs (AMD EPYC)."]}